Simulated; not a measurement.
{"material": "amorphous SiO₂/largely crystalline HfO₂ with an oxide layer of 50% Mg and 50% Sc", "family": "dipole layers between amorphous silica and largely crystalline hafnia", "design": {"dopant": "Sc", "codopant": "Mg", "share": 50}, "added_cations_1e14_per_cm2": {"Mg": 3.63, "Sc": 3.63}, "method": "Learned potentials made this structure. NEP89 quenched the two films, and PET-MAD relaxed them, and then, with every mass set to 25 u, melted the middle of the stack at 5000 K, held it at 3200 K for 4.5 ps, cooled it to 1400 K in 9 ps and then to 100 K, and relaxed it. r²SCAN at 500 eV (PAW, Γ point, dipole correction) then relaxed it for up to 12 steps, towards 0.12 eV/Å. Atoms tagged 0 stayed where the potentials put them, and those tagged 2 moved as one body. The undoped stacks' and crystalline oxides' values were calculated beforehand in the DFT code, with the same PAW files. A threshold shift is the vacuum step of a blank, which is the same stack with a layer of HfO₂, less this stack's.", "check_against_measurements": "This method missed its check: for six elements, differences between mean shifts were 0.32 V off, where 0.25 was allowed and predicting no change gives 0.44. That supports a large change's direction, and not its size. The other quantities are unchecked. Measured with Sc alone, in other stacks: −0.05 V for a whole film of its oxide, with fixed charge taken out (Adachi et al., ECS Transactions 11(4), 157, 2007).", "limits": "There is no silicon channel, gate metal or fixed charge, and the layer was put at the interface by hand. The potentials have no explicit long-range electrostatics. PET-MAD's energies favour large dipoles more than r²SCAN's do, so it probably exaggerates differences between layers. The slab's free faces can set its gap. The melt's height is fixed by an assumed volume for each oxide, which the added thickness mostly repeats.", "note": "This is one small glass. Its step scatters from glass to glass by 0.6 to 1.2 V, depending on the layer, so only the mean of many is a prediction. A state's shares are as the DFT code divides it among the atoms, and another division would give other shares.", "zero_of_the_shifts": "The blank only adds HfO₂ to HfO₂, which should shift nothing, yet its vacuum step lies 0.26 ± 0.05 V from that of the stack with no layer, for an unknown cause. So the zero of these shifts is unsure by about that much, and those from the blank were mostly more negative than the measured ones.", "threshold_shift_of_all_cells_V": {"mean": -0.277, "standard_error": 0.072, "cells": 128, "mean_from_the_stack_with_no_layer": -0.012}, "r2SCAN": {"vacuum_step_hafnia_less_silica_eV": -1.114, "slab_gap_eV": 3.944, "highest_filled_state_shares": {"Si": 0.0, "O": 0.96, "Hf": 0.04, "Sc": 0.0, "Mg": 0.0}, "lowest_empty_state_shares": {"Si": 0.01, "O": 0.35, "Hf": 0.37, "Sc": 0.26, "Mg": 0.01}, "threshold_shift_V": -0.727, "largest_force_left_eV_per_angstrom": 0.098, "dopants": {"Mg": {"effective_coordination_number": 3.94, "oxygen_bond_angstrom": 2.046, "share_of_its_oxygens_on_Si": 0.35, "share_of_its_oxygens_on_Hf": 0.76}, "Sc": {"effective_coordination_number": 4.21, "oxygen_bond_angstrom": 2.023, "share_of_its_oxygens_on_Si": 0.5, "share_of_its_oxygens_on_Hf": 0.5}}, "Si_O_Si_bridges": 42, "oxygens_on_one_Si": 12, "O_O_bonds": 0}, "structure_from_the_learned_potentials": {"cell_angstrom": [10.5, 10.5, 29.0], "elements": "Si O O O O Si Si O O O Si O Si O O Si Si O Si Si O O O O O O O Si O O Si O O O O O O O Si O Si Si O O Si O Si O O O O Si O O O O Si O O O Si O O Si O O Si O O Si Si Si O O O O Hf O O Hf Hf O O O O O Hf O O O O O Hf O O O Hf O O O O O O Hf O O Hf Hf Hf O O O O O Hf O O Hf Hf Hf O O Hf O O Hf O O O O Hf Hf O O Hf O Hf O Hf Hf O Hf Hf O O Sc O Sc Mg O Mg O Mg Sc O O Mg Sc O O O O", "tags": "111110100100100011010101010011010011110010011010100100100001111001011011112111211211121112121122212211112122121221111112222221212122112222122222111111111111111111", "positions_angstrom": [[0.571, 5.128, 11.531], [3.862, 0.676, 15.769], [3.038, 10.309, 11.595], [7.401, 9.581, 12.634], [6.518, 0.501, 15.174], [1.683, 9.349, 6.136], [9.191, 6.76, 9.865], [3.358, 4.165, 8.731], [4.925, 0.256, 5.893], [8.36, 7.805, 10.806], [9.61, 0.079, 6.32], [5.833, 0.377, 8.36], [3.891, 1.183, 11.458], [0.012, 7.313, 9.012], [5.95, 8.423, 5.564], [5.747, 9.278, 8.63], [8.169, 2.182, 10.202], [1.12, 6.271, 12.551], [7.364, 8.308, 6.408], [7.015, 3.482, 12.395], [2.105, 6.207, 7.979], [3.237, 7.774, 12.697], [8.967, 1.576, 6.142], [0.555, 3.813, 12.467], [4.511, 8.769, 7.684], [5.549, 8.957, 10.153], [7.072, 8.589, 7.991], [4.584, 9.181, 6.09], [0.856, 8.993, 12.228], [5.344, 0.616, 11.76], [1.116, 0.447, 8.441], [8.142, 4.356, 13.066], [8.209, 4.13, 6.832], [3.106, 8.949, 5.412], [8.66, 7.385, 13.446], [1.22, 7.697, 14.515], [7.101, 3.278, 10.784], [7.731, 0.701, 10.679], [8.014, 2.541, 7.064], [8.266, 6.064, 8.732], [7.667, 7.973, 12.294], [0.682, 6.831, 7.607], [0.907, 7.991, 6.529], [0.993, 1.193, 12.09], [6.906, 0.5, 12.042], [1.533, 2.036, 8.426], [10.391, 2.346, 12.309], [8.243, 2.182, 8.636], [1.541, 4.915, 10.289], [2.145, 10.183, 7.447], [6.48, 2.259, 6.656], [1.429, 10.307, 11.445], [10.131, 0.107, 7.877], [10.202, 5.732, 6.951], [5.506, 4.161, 12.688], [7.892, 6.78, 6.239], [8.597, 5.654, 7.182], [3.987, 2.076, 7.466], [8.492, 9.428, 6.0], [9.667, 5.61, 10.916], [1.672, 7.768, 12.932], [3.716, 6.409, 10.086], [9.583, 2.469, 10.912], [5.31, 1.259, 7.097], [0.48, 10.253, 5.441], [3.601, 1.879, 10.047], [3.064, 2.584, 8.664], [1.078, 10.267, 9.896], [9.223, 7.012, 16.047], [2.675, 5.5, 9.299], [5.27, 1.411, 15.6], [4.24, 3.446, 13.465], [3.652, 9.551, 19.835], [2.289, 5.905, 17.075], [1.901, 9.325, 21.774], [6.788, 3.264, 19.187], [6.194, 1.414, 18.841], [3.927, 6.798, 15.206], [8.899, 9.325, 21.772], [3.519, 0.059, 17.631], [1.514, 9.001, 19.234], [3.651, 8.999, 23.587], [5.002, 7.046, 18.896], [10.327, 9.072, 17.748], [10.262, 1.595, 16.368], [1.896, 1.352, 21.572], [10.279, 3.553, 16.88], [2.814, 8.656, 17.572], [8.84, 9.914, 15.44], [5.4, 4.073, 21.772], [8.327, 3.382, 15.922], [8.901, 4.077, 21.776], [5.616, 8.812, 19.548], [5.182, 5.025, 17.396], [3.65, 1.306, 23.527], [0.149, 6.558, 23.537], [3.652, 10.438, 22.056], [9.249, 5.109, 17.928], [7.15, 6.557, 23.532], [1.901, 4.077, 21.771], [4.133, 1.58, 18.912], [7.308, 5.512, 19.979], [1.679, 0.548, 18.273], [5.473, 5.086, 19.313], [0.153, 3.747, 23.586], [0.743, 7.147, 19.042], [5.4, 7.853, 23.162], [0.149, 10.44, 22.057], [8.55, 1.328, 15.152], [7.149, 3.747, 23.588], [0.112, 4.792, 20.062], [0.149, 9.001, 23.586], [8.898, 1.353, 21.576], [3.526, 4.918, 19.89], [2.052, 5.839, 15.059], [5.476, 9.875, 17.807], [0.104, 10.267, 19.97], [8.766, 4.057, 19.589], [9.275, 7.316, 17.949], [8.899, 7.853, 23.163], [8.901, 6.604, 21.578], [3.651, 6.557, 23.534], [5.399, 2.601, 23.162], [5.398, 1.352, 21.576], [0.15, 1.307, 23.529], [1.733, 5.334, 19.037], [7.148, 8.998, 23.587], [6.186, 7.244, 12.406], [5.398, 6.6, 21.579], [0.345, 4.758, 15.36], [8.9, 2.602, 23.162], [1.899, 7.854, 23.166], [1.488, 3.563, 18.135], [7.523, 8.172, 18.222], [0.15, 5.192, 22.063], [5.401, 9.323, 21.77], [3.651, 5.191, 22.061], [7.151, 1.306, 23.533], [9.881, 0.536, 18.135], [7.15, 5.189, 22.061], [1.899, 6.604, 21.581], [1.9, 2.602, 23.158], [7.151, 10.44, 22.059], [3.65, 3.748, 23.586], [7.931, 0.733, 17.677], [8.629, 5.569, 14.586], [5.076, 2.835, 14.758], [3.98, 6.986, 17.11], [9.79, 8.393, 14.805], [6.877, 10.366, 19.978], [7.268, 9.61, 16.743], [6.718, 5.598, 15.069], [5.309, 6.29, 13.92], [6.389, 4.035, 16.2], [3.561, 2.276, 12.624], [3.239, 4.577, 13.974], [2.227, 2.097, 19.474], [4.546, 7.719, 11.206], [9.639, 1.852, 13.625], [9.646, 2.509, 18.746], [7.134, 1.888, 12.98], [5.778, 2.165, 16.947]]}, "structure_after_r2SCAN": {"cell_angstrom": [10.5, 10.5, 29.0], "elements": "Si O O O O Si Si O O O Si O Si O O Si Si O Si Si O O O O O O O Si O O Si O O O O O O O Si O Si Si O O Si O Si O O O O Si O O O O Si O O O Si O O Si O O Si O O Si Si Si O O O O Hf O O Hf Hf O O O O O Hf O O O O O Hf O O O Hf O O O O O O Hf O O Hf Hf Hf O O O O O Hf O O Hf Hf Hf O O Hf O O Hf O O O O Hf Hf O O Hf O Hf O Hf Hf O Hf Hf O O Sc O Sc Mg O Mg O Mg Sc O O Mg Sc O O O O", "tags": "111110100100100011010101010011010011110010011010100100100001111001011011112111211211121112121122212211112122121221111112222221212122112222122222111111111111111111", "positions_angstrom": [[0.589, 5.121, 11.506], [3.773, 0.777, 15.938], [3.139, 10.326, 11.615], [7.304, 9.554, 12.627], [6.44, 0.606, 15.363], [1.683, 9.349, 6.136], [9.192, 6.754, 9.873], [3.358, 4.165, 8.731], [4.925, 0.256, 5.893], [8.333, 7.786, 10.812], [9.61, 0.079, 6.32], [5.833, 0.377, 8.36], [3.912, 1.262, 11.494], [0.012, 7.313, 9.012], [5.95, 8.423, 5.564], [5.747, 9.278, 8.63], [8.26, 2.146, 10.21], [1.204, 6.284, 12.434], [7.364, 8.308, 6.408], [7.046, 3.423, 12.429], [2.105, 6.207, 7.979], [3.366, 7.666, 12.874], [8.967, 1.576, 6.142], [0.594, 3.816, 12.462], [4.511, 8.769, 7.684], [5.567, 8.96, 10.16], [7.072, 8.589, 7.991], [4.584, 9.181, 6.09], [1.035, 8.951, 12.246], [5.413, 0.779, 11.662], [1.116, 0.447, 8.441], [8.143, 4.328, 13.106], [8.209, 4.13, 6.832], [3.106, 8.949, 5.412], [8.573, 7.399, 13.458], [1.21, 7.6, 14.534], [7.205, 3.223, 10.826], [7.839, 0.666, 10.713], [8.014, 2.541, 7.064], [8.266, 6.064, 8.732], [7.598, 7.952, 12.282], [0.682, 6.831, 7.607], [0.907, 7.991, 6.529], [1.051, 1.15, 12.139], [6.934, 0.5, 12.03], [1.533, 2.036, 8.426], [10.462, 2.33, 12.33], [8.243, 2.182, 8.636], [1.51, 4.879, 10.23], [2.145, 10.183, 7.447], [6.48, 2.259, 6.656], [1.524, 10.291, 11.461], [10.131, 0.107, 7.877], [10.202, 5.732, 6.951], [5.527, 4.024, 12.64], [7.892, 6.78, 6.239], [8.597, 5.654, 7.182], [3.987, 2.076, 7.466], [8.492, 9.428, 6.0], [9.666, 5.607, 10.928], [1.765, 7.692, 12.989], [3.657, 6.441, 10.125], [9.692, 2.414, 10.897], [5.31, 1.259, 7.097], [0.48, 10.253, 5.441], [3.559, 1.93, 10.084], [3.064, 2.584, 8.664], [1.143, 10.271, 9.908], [9.366, 6.925, 15.983], [2.675, 5.5, 9.299], [5.183, 1.517, 15.763], [4.266, 3.493, 13.52], [3.3, 9.751, 20.144], [2.2, 6.006, 17.332], [1.604, 9.606, 22.064], [6.551, 3.379, 19.441], [6.019, 1.515, 19.003], [3.836, 6.919, 15.494], [8.603, 9.606, 22.062], [3.302, 0.206, 17.792], [1.226, 9.154, 19.424], [3.355, 9.28, 23.876], [4.902, 7.224, 19.17], [10.182, 9.232, 17.918], [10.006, 1.695, 16.562], [1.6, 1.634, 21.862], [10.052, 3.656, 17.073], [2.644, 8.79, 17.85], [8.775, 9.985, 15.405], [5.104, 4.355, 22.062], [8.19, 3.562, 15.952], [8.604, 4.358, 22.066], [5.148, 9.02, 19.941], [5.094, 5.184, 17.614], [3.353, 1.588, 23.816], [-0.148, 6.84, 23.827], [3.355, 10.719, 22.346], [9.033, 5.211, 18.118], [6.854, 6.838, 23.822], [1.605, 4.358, 22.061], [3.929, 1.7, 19.07], [7.056, 5.646, 20.256], [1.457, 0.683, 18.473], [5.264, 5.198, 19.547], [-0.144, 4.028, 23.875], [0.56, 7.27, 19.191], [5.103, 8.134, 23.452], [-0.147, 10.721, 22.347], [8.517, 1.386, 15.136], [6.852, 4.029, 23.877], [-0.16, 5.008, 20.332], [-0.147, 9.282, 23.875], [8.601, 1.635, 21.865], [3.296, 5.175, 20.15], [2.053, 5.842, 15.309], [5.221, 9.976, 18.1], [-0.165, 10.446, 20.21], [8.538, 4.228, 19.851], [9.223, 7.376, 17.862], [8.603, 8.135, 23.453], [8.605, 6.886, 21.868], [3.355, 6.838, 23.824], [5.103, 2.883, 23.452], [5.101, 1.634, 21.866], [-0.147, 1.588, 23.818], [1.5, 5.454, 19.276], [6.852, 9.28, 23.876], [6.127, 7.217, 12.404], [5.101, 6.882, 21.868], [0.5, 4.616, 15.61], [8.604, 2.883, 23.451], [1.603, 8.136, 23.456], [1.246, 3.683, 18.414], [7.489, 8.133, 17.887], [-0.146, 5.473, 22.353], [5.105, 9.605, 22.06], [3.354, 5.472, 22.351], [6.854, 1.587, 23.823], [9.65, 0.677, 18.374], [6.854, 5.47, 22.35], [1.602, 6.886, 21.871], [1.604, 2.883, 23.448], [6.855, 10.721, 22.349], [3.353, 4.029, 23.876], [7.709, 0.737, 17.94], [8.404, 5.603, 14.602], [5.042, 2.894, 14.851], [3.865, 7.147, 17.391], [9.719, 8.404, 14.776], [6.546, 10.493, 20.258], [7.098, 9.721, 16.827], [6.493, 5.652, 15.039], [5.003, 6.502, 13.989], [6.235, 4.184, 16.327], [3.547, 2.296, 12.713], [3.376, 4.728, 14.048], [2.004, 2.207, 19.668], [4.535, 7.743, 11.211], [9.712, 1.883, 13.67], [9.362, 2.65, 18.959], [7.203, 1.828, 13.048], [5.641, 2.303, 17.108]]}, "run_times": ["melt and quench of 2 cells with the learned potential PET-MAD, 64 runs (162 atoms): 2,001 to 4,975 s each on 4 vCPUs (AMD EPYC, Intel Xeon).", "r²SCAN relaxation, 128 runs (162 atoms): 108 to 693 s each on 16 vCPUs (AMD EPYC, Intel Xeon).", "HSE06 single point, 4 runs (162 atoms): 415 to 692 s each on 16 vCPUs (AMD EPYC)."]}